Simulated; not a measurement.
{"material": "Fm-3m SrF₂(110) on Im-3m Nb(110)", "what": "A dielectric film's permittivity, and the inverse capacitance of its ideal interface, calculated in r²SCAN+rVV10", "check_against_measurements": "The interface capacitance from this method failed its check against measurements, so it is only an ideal, abrupt interface's and shouldn't be taken for a real device's. On six measured capacitors it did worse than guessing, being about 60 m²/F too low for two of amorphous Al₂O₃, for which sapphire stood in, and from 7 too low to 9 too high for the others. The permittivities were far better than guessing, but also missed the bars that were set beforehand: the static one through a few crystals with soft modes, and the electronic one narrowly.", "cell": {"method": "Both lattices are from r²SCAN+rVV10 in VASP, and the electrode is strained to fit the film. This is the pair's smallest fit, whose faces needn't be those that would grow. The learned potential PET-MAD, with D3's dispersion, relaxed 32 placings and chose the endings and how the two lie. r²SCAN+rVV10 in our DFT code then relaxed the stack to 0.01 eV/Å, within any symmetry that it nearly had, and with the electrode's last 3 Å held where that potential left it. The DFT runs have no spin. It wasn't searched for unstable modes, and nothing tests whether the two would react.", "film": {"bulk_lattice_lengths_A": [5.774, 5.774, 5.774], "atoms": 66, "thickness_between_outer_atoms_A": 20.6, "plane_at_the_interface_before_relaxing": "2 Sr and 4 F"}, "electrode": {"bulk_lattice_lengths_A": [3.294, 3.294, 3.294], "atoms": 30, "thickness_between_outer_atoms_A": 9.3, "plane_at_the_interface_before_relaxing": "6 Nb", "strain_in_the_plane": "+1.2% and +1.2%"}, "shortest_distance_across": "2.12 Å, from the electrode's Nb to the film's F"}, "definitions": "The permittivity is along the film's normal. For a film of thickness t, 1/C per area is t/(ε ε₀) plus this one interface's inverse capacitance, and a capacitor's other interface adds its own. t counts from where the film would begin if all its atoms had the density of its middle, and each Å by which that plane is moved into the film adds 11.29/ε m²/F. A negative value only means that the film acts thinner than t. The added oxide thickness is the same quantity in Å of SiO₂. The electrode's imperfect screening is included. A small part of that, the Fermi level's rise within its bands, was worked out from its levels outside the program. Here t counts from 1.40 Å above the electrode's highest atom. Our DFT code's own output counts t from the input's dielectric_boundary, midway between the two sides, and lacks that small part, so it prints another value.", "with_relaxed_ions": {"method": "r²SCAN+rVV10, on 5×3 k-points with 0.15 eV of Gaussian smearing. A charged sheet over the film draws in 3×10¹² electrons per cm², and the values come from a straight line through the potential's change in the film. The ions relax in its field, at 0 K, with the film free along its normal and in shear but clamped in its plane. Constant forces cancel those that the first relaxation left.", "program": "Our DFT code (PAW, 500 eV)", "known_error": "The permittivity was a median of 4% from measurements at room temperature, on 39 crystals, but four of the five measured above 30 came out 18 to 110% too high. The inverse capacitance failed its check, and in trials on about 40 stacks a thicker film, a tighter relaxation or an electrode's finer k-mesh moved it by up to 0.8 m²/F, but for one that then fell into another structure.", "warnings": ["Some of these results are doubtful; see the notes after them."], "errors_from_the_lines_bend_and_any_leak_alone": {"permittivity": 0.08, "inverse_capacitance_m2_per_F": 0.3}, "static_permittivity": 6.42, "inverse_interface_capacitance_m2_per_F": -1.9, "added_oxide_thickness_A": -0.6, "notes_on_the_results": {"warnings": ["The gate stack's results may be inaccurate because the permittivity varies by 1.3% near the middle of the film. Use a thicker film of one material."]}}, "with_frozen_ions": {"method": "r²SCAN+rVV10, on 5×3 k-points with 0.15 eV of Gaussian smearing. A charged sheet over the film draws in 3×10¹² electrons per cm², and the values come from a straight line through the potential's change in the film. The ions are frozen.", "program": "Our DFT code (PAW, 500 eV)", "known_error": "The permittivity was 5% too high on average, against 36 measured crystals. This inverse capacitance wasn't compared with measurements. A k-mesh twice as fine moved it by up to 0.3 m²/F on ten electrodes. VASP repeated it within 0.5 on five of the six stacks that had a value in both codes.", "errors_from_the_lines_bend_and_any_leak_alone": {"permittivity": 0.003, "inverse_capacitance_m2_per_F": 0.08}, "electronic_permittivity": 2.18, "inverse_interface_capacitance_m2_per_F": -1.5, "added_oxide_thickness_A": -0.5}, "bulk_crystal": {"method": "The dielectric response of the film's bulk crystal in r²SCAN+rVV10, along the film's normal, at 0 K and in a fixed cell", "program": "our DFT code", "known_error": "Against measurements, the electronic value was 5% too high on average (41 crystals). The static one was a median of 5% off (43), but up to 60% too high where a mode is soft, and over three times too high in rutile.", "pressure_at_this_lattice_GPa": -0.4, "static_permittivity": 6.49, "electronic_permittivity": 2.18}, "structure": {"about": "As relaxed above. The first 66 atoms are the film's.", "cell_in_the_plane_A": [[0.0, 5.774], [-8.165, 0.0]], "symbols": "Sr F F Sr F F Sr F F Sr F F Sr F F Sr F F Sr F F Sr F F Sr F F Sr F F Sr F F Sr F F Sr F F Sr F F Sr F F Sr F F Sr F F Sr F F Sr F F Sr F F Sr F F Sr F F Nb Nb Nb Nb Nb Nb Nb Nb Nb Nb Nb Nb Nb Nb Nb Nb Nb Nb Nb Nb Nb Nb Nb Nb Nb Nb Nb Nb Nb Nb", "positions_A": "-4.26 5.59 37.92; -2.22 1.18 38.05; -2.22 4.23 38.05; -2.22 2.70 36.10; -4.26 4.14 36.01; -4.26 1.26 36.01; -4.26 -0.19 33.97; -2.21 1.26 34.01; -2.22 4.14 34.01; -2.22 2.70 31.97; -4.26 4.14 31.95; -4.26 1.26 31.95; -4.26 -0.19 29.92; -2.21 1.26 29.93; -2.21 4.15 29.93; -2.22 2.70 27.89; -4.26 4.14 27.89; -4.26 1.26 27.89; -4.26 -0.19 25.85; -2.22 1.25 25.85; -2.22 4.15 25.86; -2.22 2.70 23.82; -4.25 4.15 23.81; -4.26 1.26 23.81; -4.24 5.60 21.77; -2.23 1.30 21.76; -2.22 4.14 21.78; -2.18 2.80 19.73; -4.44 4.09 19.78; -4.26 1.35 19.70; -4.37 5.58 17.89; -1.01 2.25 17.42; -2.29 5.17 18.87; -0.17 5.59 37.92; -6.30 1.18 38.05; -6.30 4.23 38.05; -6.30 2.70 36.10; -8.34 4.14 36.01; -8.34 1.26 36.01; -0.17 -0.19 33.97; -6.30 1.26 34.01; -6.30 4.14 34.01; -6.30 2.70 31.97; -0.17 4.14 31.95; -0.17 1.26 31.95; -0.17 -0.19 29.92; -6.30 1.26 29.92; -6.30 4.15 29.93; -6.30 2.70 27.89; -0.17 4.14 27.89; -0.17 1.26 27.89; -0.17 -0.19 25.86; -6.30 1.26 25.85; -6.29 4.14 25.85; -6.29 2.70 23.80; -0.18 4.14 23.83; -0.17 1.26 23.82; -8.35 -0.18 21.82; -6.28 1.25 21.75; -6.30 4.15 21.80; -6.34 2.67 19.70; -8.22 4.13 19.81; -8.33 1.29 19.86; -0.23 -0.13 17.92; -6.39 1.25 17.50; -6.39 4.21 17.47; -0.97 5.16 6.00; -2.33 4.20 8.19; -0.95 5.16 10.48; -2.33 4.19 12.69; -0.94 5.13 14.78; -3.69 0.35 6.00; -5.05 5.16 8.19; -3.71 0.36 10.45; -5.08 5.19 12.76; -3.69 0.40 14.79; -6.42 1.31 6.00; -7.78 0.35 8.19; -6.44 1.33 10.54; -7.75 0.36 12.80; -6.40 1.32 15.21; -0.97 2.27 6.00; -2.33 1.32 8.19; -0.97 2.28 10.49; -2.32 1.32 12.72; -1.06 2.27 15.30; -3.69 3.24 6.00; -5.05 2.28 8.19; -3.69 3.24 10.46; -5.09 2.31 12.77; -3.68 3.25 14.88; -6.42 4.20 6.00; -7.78 3.24 8.19; -6.40 4.21 10.51; -7.75 3.22 12.86; -6.36 4.22 15.22"}, "run_times": ["structure search with the learned potential PET-MAD and D3 (96 atoms): 202 s on 16 vCPUs (AMD EPYC).", "r²SCAN+rVV10 relaxation of the stack in our DFT code (96 atoms): 743 s on 16 vCPUs (AMD EPYC).", "r²SCAN+rVV10 gating of the stack with frozen ions in our DFT code (96 atoms): 599 s on 16 vCPUs (AMD EPYC).", "r²SCAN+rVV10 gating of the stack with relaxed ions in our DFT code (96 atoms): 1,728 s on 32 vCPUs (AMD EPYC).", "r²SCAN+rVV10 dielectric response of the bulk crystal in our DFT code (3 atoms): 11 s on 16 vCPUs (AMD EPYC)."]}